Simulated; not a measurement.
{"formula": "Dy2O2(CN2)", "space_group": "P-3m1", "property": "band gap", "method": {"name": "HSE06, without phonons or spin–orbit coupling", "program": "our DFT code"}, "notes": ["Real 4f levels can lie within the gap, and absorb light below it.", "Coordinates of k are in the reciprocal axes of the conventional cell.", "The remaining notes are on the crystal's structure and ground state.", "Dy is calculated as trivalent, with its 4f electrons held in the core, so their moment and levels are left out. Its PAW file is pslibrary's, regenerated with an added f projector that was set by agreement with VASP."], "structure": {"cell": {"a": 3.705, "c": 8.156}, "sites": [["Dy", "2d", "1/3", "2/3", 0.3229], ["C", "1a", 0, 0, 0], ["O", "2d", "1/3", "2/3", 0.6026], ["N", "2c", 0, 0, 0.1504]], "relaxed_in": "r²SCAN", "starting_structure": "a calculated one from the Materials Project"}, "values": {"band_gap_eV": 5.18, "gap_type": "direct", "valence_top_at": "Γ", "conduction_bottom_at": "Γ", "least_direct_gap_eV": 5.18}, "ground_state": {"method": "r²SCAN", "program": "our DFT code", "energy_above_hull_meV_per_atom": 0, "band_gap_eV": 4.34, "magnetic_order_without_4f_moments": "none"}, "notes_on_the_results": {"notes": ["The valence bands are as high at a point near k = (0.06, 0, 0.1), to within 0.01 eV."], "on_the_method": {"known_error": "In our tests on crystals other than halides to which it gave 4 to 6 eV, HSE06 missed 14 measured band gaps by 0.4 eV on average, nearly always too narrow, and 28 edges of absorption by as much, either way."}}, "run_times": {"this_property": ["Our DFT code, HSE06 single point with band energies (7 atoms, 75 k-points, bands at 5 k-points): 31 s on 16 vCPUs (AMD EPYC)."]}}